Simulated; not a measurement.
{"formula": "Cs4AuBr7", "space_group": "C2/m", "property": "Bader charges", "method": {"name": "r²SCAN+rVV10, with Bader's analysis of the density", "program": "our DFT code", "known_error": "In our tests on over 100 crystals, our DFT code's and VASP's mean charges of an element differed by 0.01 e in the median, and by about 0.3 e at most, in perchlorates, where our DFT code's match a calculation with all the electrons."}, "notes": ["Sites are numbered by element in the order of the structure's list, and are given only where an element's atoms differ by 0.05 e or more.", "A Bader charge is not an oxidation state: in a salt it's usually smaller, and in an alloy it also counts how the atoms share the space.", "Our own script averages the atoms' charges, and gives any maximum of the density on a bond between two like atoms of a non-metal or metalloid to those atoms.", "Electrons between the atoms, as in an electride, count as an atom's unless the density has a maximum there.", "The values leave out spin–orbit coupling."], "caution": "The crystal's structure or ground state is in some doubt; see the notes after the results.", "structure": {"cell": {"a": 18.124, "b": 5.518, "c": 11.53, "beta": 119.15}, "sites": [["Cs", "4i", 0.2813, 0, 0.7088], ["Cs", "4i", 0.4446, 0, 0.2608], ["Au", "2a", 0, 0, 0], ["Br", "2b", 0, 0.5, 0], ["Br", "4i", 0.0695, 0, 0.2425], ["Br", "4i", 0.2385, 0, 0.9918], ["Br", "4i", 0.3501, 0, 0.4612]], "relaxed_in": "r²SCAN+rVV10", "starting_structure": "a calculated one from the Alexandria database"}, "values": {"mean_charges_e": {"Cs": 0.85, "Au": 0.35, "Br": -0.53}, "charges_of_unlike_sites_e": {"Br1": -0.42, "Br2": -0.45, "Br3": -0.38, "Br4": -0.82}, "mean_basin_volumes_Å3": {"Cs": 39.6, "Au": 28.8, "Br": 41.1}}, "ground_state": {"method": "r²SCAN+rVV10", "program": "our DFT code", "energy_above_hull_meV_per_atom": 83, "magnetic_order": "none"}, "notes_on_the_results": {"notes": ["The basins leave out 6% of the cell, where the density is under 0.001 electrons per bohr³.", "The remaining notes are on the crystal's structure and ground state.", "The ground state's bands, in r²SCAN+rVV10, touch or overlap only slightly, and that functional can close a real gap."]}, "run_times": {"this_property": ["Our DFT code, r²SCAN+rVV10 single point with Bader charges (12 atoms, 189 k-points): 23 s on 16 vCPUs (Intel Xeon)."]}}